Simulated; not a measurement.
{"formula": "Ba2ZrVO6", "space_group": "I4/mmm", "property": "refractive index and optical absorption", "method": {"name": "r²SCAN+U by independent particles, moved to HSE06's gap, without excitons, local fields, phonons or spin–orbit coupling", "program": "dft", "known_error": "We have no test on magnets, and in our tests on 54 other crystals with direct gaps over 1.2 eV, it missed the refractive index measured below the gap by 3% on average."}, "notes": ["HSE06 can hold up moments and open a false gap in a compound that is really a metal, as many with one d electron or a mixed valence are.", "The onsets share the error of HSE06's gap. In our tests on seven magnetic oxides of Ti or V, HSE06's gap was 0.9 to 2.2 eV wider than the measured one.", "The remaining notes are on the crystal's structure and ground state.", "r²SCAN+U can choose the wrong magnetic order, or give one to a crystal that really has none.", "A U can give moments to a compound with one d electron that really has none, as it does the metal SrVO₃, and VO₂, whose ions really pair."], "caution": "Some of these results are doubtful; see the notes after them.", "structure": {"cell": {"a": 5.806, "c": 8.027}, "sites": [["Ba", "4d", 0, 0.5, 0.25], ["Zr", "2a", 0, 0, 0], ["V", "2b", 0, 0, 0.5], ["O", "4e", 0, 0, 0.2663], ["O", "8h", 0.2547, 0.2547, 0]], "relaxed_in": "r²SCAN+U (U = 1 eV on V)", "starting_structure": "a calculated one from the Alexandria database"}, "values": {"refractive_index_at_long_wavelengths": 2.17, "electronic_permittivity": 4.71, "refractive_index_at_589_nm": 2.24, "refractive_index_at_589_nm_by_polarisation": {"across c": 2.21, "along c": 2.31}, "birefringence_at_long_wavelengths": 0.08, "birefringence_at_589_nm": 0.1, "abbe_number": null, "onset_of_direct_absorption_at_1_per_μm_eV": 3.69, "onset_above_band_gap_eV": 1.43, "onset_of_direct_absorption_at_10_per_μm_eV": 4.29, "direct_absorption_at_589_nm_per_μm": 0, "efficiency_of_an_ideal_solar_cell_0.5_μm_thick_by_direct_absorption_percent": 1.5}, "ground_state": {"method": "r²SCAN+U", "program": "dft", "energy_above_hull_meV_per_atom": 38, "magnetic_order": "antiferromagnetic"}, "notes_on_the_results": {"notes": ["Every transition is moved up by 1.45 eV, which makes the least direct gap 2.26 eV, as in HSE06. That is also its band gap.", "The transition across r²SCAN+U's least direct gap is forbidden or nearly so: its Kane energy 2|p|²/m is under 0.01 eV. The first transition at that point whose mean Kane energy is 1 eV or more lies 2.54 eV higher.", "Direct absorption that is under 1 per μm, but can still matter in a thick piece, begins at the least direct gap of 2.26 eV.", "Some polarisation reaches 1 per μm at 3.60 eV, and at 3.91 eV all of them do, a spread of 0.31 eV. By axis, it is first reached at 3.79 eV across c and 3.60 eV along c.", "Up to 9 eV, the mean ε₂, smoothed by 0.1 eV, has peaks of 3.8 at 5.0 eV and 6.5 at 7.4 eV.", "The mean index rises by 0.0583 from 656 to 486 nm, for an Abbe number of 21.3, which doesn't count, since the crystal absorbs at or near those wavelengths.", "Sunlight (AM1.5G) offers 9.7 mA/cm² above the band gap of 2.26 eV, of which a film 500 nm thick on a mirror, with no reflection at its front, absorbs 0.9. With only the radiative loss of a perfect absorber with that gap, a film's efficiency would be 1.5%. That is as uncertain as the absorption near the edge.", "The shift exceeds the gap that it corrects, so the strength of the absorption near the edge is uncertain. Where that absorption is strong, the index is uncertain too, even at long wavelengths. In a magnet one shift for all transitions is crude, and those within an ion's own shell, which colour many such crystals, are missing.", "The order of its spins splits polarisations that the given structure makes alike, so the spread of the onsets is unsure, and the birefringence may owe something to that order.", "The remaining notes are on the crystal's structure and ground state.", "The lowest calculated mixture of competing phases rests on the fitted energy of V, with which that metal's compounds are usually off by 0.1 eV for each of its atoms, and seldom by over 0.3. Alloys and other metal-rich compounds of V are left out in r²SCAN+U, and one of them might lower the mixture."]}, "run_times": {"this_property": ["HSE06 single point with band energies (20 atoms, 32 k-points, bands at 2 k-points, spin-polarised): 50 s on 16 vCPUs (AMD EPYC).", "r²SCAN+U single point with independent-particle optics (20 atoms, 192 k-points, 96-point k-mesh for the optics, 180 bands, k·p interpolation between the k-points, spin-polarised): 84 s on 16 vCPUs (AMD EPYC).", "r²SCAN+U single point with independent-particle optics (20 atoms, 192 k-points, 1 k-point for the optics, 66 empty bands, spin-polarised): 43 s on 16 vCPUs (AMD EPYC).", "Together these used 47 vCPU-minutes."]}}